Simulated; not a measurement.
{"formula": "AgBIF4", "space_group": "C2/m", "property": "magnetic ground state among collinear orders", "method": {"name": "r²SCAN+rVV10", "program": "dft", "known_error": "On insulators without a U in our tests, it told rightly whether a magnet has a net moment or is an antiferromagnet in 124 of 135, missed measured ordered moments by 0.4 μB on average, and gave an order to 9 of 22 that really have none. Its competing phases and elements may have used any of our builds. Put on one zero, their energies agreed within 0.13 meV per atom in nine of ten, but about one magnetic run in fifty ended in another state."}, "notes": ["The values leave out spin–orbit coupling.", "With spin–orbit coupling a gap in r²SCAN+rVV10 is usually too narrow, so it needn't be nearer the real one than the gap without."], "caution": "Some of these results are doubtful; see the notes after them.", "structure": {"cell": {"a": 10.348, "b": 7.334, "c": 6.049, "beta": 98.06}, "sites": [["Ag", "4i", 0.2203, 0, 0.1546], ["B", "4i", 0.3782, 0, 0.7553], ["I", "4i", 0.0353, 0, 0.7353], ["F", "4i", 0.3084, 0, 0.5388], ["F", "4i", 0.51, 0, 0.751], ["F", "8j", 0.1614, 0.3456, 0.1288]], "relaxed_in": "r²SCAN+rVV10", "starting_structure": "a calculated one from the Alexandria database"}, "values": {"magnetic_order": "none", "kind_of_order_is_decided_in_this_method": true, "net_moment_μB_per_formula_unit": 0.0}, "ground_state": {"method": "r²SCAN+rVV10", "program": "dft", "energy_above_hull_meV_per_atom": 38}, "notes_on_the_results": {"notes": ["No lower state came from starting with parallel or opposed spins.", "In r²SCAN+rVV10, a gap as narrow as this crystal's is often half the real one, or less."]}}